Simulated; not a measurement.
{"formula": "Sc2VIr5B2", "space_group": "P4/mbm", "property": "Mössbauer parameters", "of": {"nucleus": "193Ir"}, "method": {"name": "r²SCAN", "program": "dft", "known_error": "These runs use the DFT code's usual PAW data, as the ground state did."}, "notes": ["The hyperfine field rests on the calculated magnetic order, leaves out its orbital and dipolar parts, which can be as large, and isn't given as a value. It has hardly been tested at this nucleus, and may be several times off.", "Spin–orbit coupling is left out, which can move the gradients at and beside Ir. In our tests it moved some heavy elements' by next to nothing, and Bi's in Bi₂Se₃ by over half.", "The gradients are those of the magnetic state, whose order, uneven filling of the orbitals or slight distortion can give a site a gradient or an asymmetry that the structure's symmetry forbids.", "Where the asymmetry is near 1, the signs and Vzz's axis say little.", "The remaining notes are on the crystal's structure and ground state.", "r²SCAN can give a metal moments that are too large, or that the real one lacks, and can choose the wrong order."], "values": {"sites": {"Ir1": {"isomer_shift_mm_per_s": 0.4, "quadrupole_splitting_mm_per_s": -2.44, "Vzz_1e21_V_per_m2": -13.9, "asymmetry": 0.94, "Vzz_axis": "at right angles to c", "contact_hyperfine_field_T": null}, "Ir2": {"isomer_shift_mm_per_s": 0.34, "quadrupole_splitting_mm_per_s": -1.64, "Vzz_1e21_V_per_m2": -9.54, "asymmetry": 0.84, "Vzz_axis": "at right angles to c", "contact_hyperfine_field_T": null}}, "mean_isomer_shift_mm_per_s": 0.35}, "structure": {"cell": {"a": 9.37, "c": 3.065}, "sites": [["Sc", "4g", 0.1765, 0.6765, 0], ["V", "2a", 0, 0, 0], ["Ir", "2c", 0, 0.5, 0.5], ["Ir", "8j", 0.0706, 0.2184, 0.5], ["B", "4g", 0.3775, 0.8775, 0]], "relaxed_in": "r²SCAN", "starting_structure": "a measured one from the Crystallography Open Database"}, "ground_state": {"method": "r²SCAN", "program": "dft", "energy_above_hull_meV_per_atom": 19, "magnetic_order": "antiferromagnetic"}, "notes_on_the_results": {"notes": ["The parameters are for atoms at rest. Velocities are for the γ ray of 73 keV. The splitting has the sign of eQVzz, for the ground level's tabulated quadrupole moment Q of +751 mb (Stone, IAEA, INDC(NDS)-0833, 2021). A site's number counts its element's sites in the structure's order.", "At Ir1 the calculation gives a contact hyperfine field of zero.", "At Ir2 the calculation gives a contact hyperfine field of size 5.3 T.", "By Löwdin's projections in the DFT code, Ir1's d orbitals hold 7.88 electrons, and dxy + dx²−y² − (dxz + dyz)/2 − dz² is +0.22, with z along the axis of Vzz; Ir2's d orbitals hold 7.94 electrons, and dxy + dx²−y² − (dxz + dyz)/2 − dz² is +0.14, with z along the axis of Vzz. These counts move charge from anions to cations, so they compare only between sites with like neighbours, and to about 0.03 electron. A positive imbalance makes Vzz more positive, but uneven p orbitals, which aren't counted, often outweigh it.", "The isomer shift is against Ir metal, from the density at the nucleus by a straight line that is fitted to the measured shifts of 7 sites. So few sites make the known error itself unsure, and five of them are complex ions, which we calculated in salts of our own choice."]}, "run_times": {"this_property": ["r²SCAN single point with electric field gradients (20 atoms, 700 k-points, spin-polarised): 2.8 min on 16 vCPUs (Intel Xeon).", "r²SCAN single point with electric field gradients on a coarser k-mesh as a check (20 atoms, 324 k-points, spin-polarised): 6.2 min on 4 vCPUs (Intel Xeon).", "r²SCAN single point (20 atoms, 400 k-points, spin-polarised): 65 s on 16 vCPUs (AMD EPYC).", "Together these used 87 vCPU-minutes."]}}